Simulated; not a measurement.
{"formula": "MgSc2S3", "space_group": "Pnma", "property": "optical response and colour of a metal", "method": {"name": "r²SCAN", "program": "dft", "known_error": "In our tests on 21 metals, its reflectance near 633 nm missed the measured one by 4 percentage points in the median, but by 19 to 28 in copper, TiN and AuAl₂, and in an earlier test by 38 in VN."}, "notes": ["The spectrum is that of independent particles, without local fields or spin–orbit coupling. The free electrons' damping isn't calculated, but taken as 0.1 eV. The transitions between bands are smeared by 0.1 eV, and their lifetimes, which would smooth peaks and dips, are left out.", "A reflectance is a flat surface's at normal incidence, and the colour is that of its mirror reflection in daylight. They and ε are means over polarisations. The film is free-standing and has that mean ε, and the sunlight is AM1.5G. The sphere is far smaller than the wavelength, and a value for a range is a mean over photon energy. The dip is the lowest clear local minimum from 390 to 750 nm, and its place is only rough.", "The lowest plasmon is taken as the first energy at which ε₁ rises through zero with an ε₂ under 2, or under 5 if that zero is sharp. The strongest peak of energy loss can lie far higher."], "caution": "The crystal's structure or ground state is in some doubt; see the notes after the results.", "values": {"unscreened_plasma_energy_of_free_electrons_eV": 4.04, "least_unscreened_plasma_energy_over_polarisations_eV": 2.74, "polarisation_of_plasmon_and_onset": "along b", "lowest_plasmon_eV": 2.3, "interband_onset_eV": null, "width_of_clear_window_above_plasmon_eV": 1.61, "reflectance_percent": {"450 nm": 4, "550 nm": 29, "633 nm": 53, "650 nm": 56}, "permittivity_at_633_nm": {"ε1": -2.5, "ε2": 2.5}, "dip_in_reflectance": {"wavelength_nm": 470, "reflectance_percent": 4}, "interband_ε2": {"0.5 eV": 32, "0.75 eV": 23, "1 eV": 8.3, "1.25 eV": 4.5, "1.5 eV": 3.7, "2 eV": 2.2, "3 eV": 0.56, "5 eV": 6.6}, "plasmonic_quality_−ε1/ε2_at_633_nm": 0.97, "colour_CIELAB": {"L*": 62, "a*": 17, "b*": 61, "C*": 63}, "sunlight_absorbed_by_an_opaque_piece_percent": 46, "daylight_through_a_10_nm_film_percent": 82, "width_of_hyperbolic_range_eV": 0.0, "absorption_of_a_small_sphere_in_water_um2_per_um3": {"400 to 700 nm": 30, "700 to 1350 nm": 18}, "mean_interband_ε2_from_800_to_2500_nm": 13}, "structure": {"cell": {"a": 7.365, "b": 5.198, "c": 11.09}, "sites": [["Mg", "4c", 0.1218, 0.25, 0.0833], ["Sc", "4c", 0.1174, 0.25, 0.419], ["Sc", "4c", 0.1223, 0.25, 0.7458], ["S", "4c", 0.3655, 0.25, 0.9197], ["S", "4c", 0.3714, 0.25, 0.2498], ["S", "4c", 0.3789, 0.25, 0.5813]], "relaxed_in": "r²SCAN", "starting_structure": "a calculated one from the Alexandria database"}, "ground_state": {"method": "r²SCAN", "program": "dft", "energy_above_hull_meV_per_atom": 67, "magnetic_order": "none"}, "notes_on_the_results": {"notes": ["The free electrons' plasma energy is 4.04 eV (4.0 along a, 5.1 along b and 2.7 along c). The plasmon is given for light polarised along b, where the crystal conducts best. With the transitions between bands, the lowest plasmon lies at 2.30 eV, where that polarisation's ε₁ rises through zero and ε₂, with the free electrons' part, is 1.1. By axis, the lowest plasmons are: 2.38 eV along a, 2.30 eV along b and 2.44 eV along c.", "For light polarised along b, the ε₂ of the transitions between bands is already over 1 at 0.3 eV, the lowest energy that is looked at, so no onset is given. But it falls under 1 higher up. Counting only energies below 5 eV, it stays there longest from 2.08 eV, and that stretch ends at 3.91 eV. It stays under 1 from the plasmon up to 3.91 eV, which is a clear window of 1.61 eV.", "At 633 nm, by axis, ε is −2.1 + 2.9i along a, −2.3 + 1.4i along b and −2.9 + 3.3i along c. Depending on the polarisation, it reflects 45% along a, 61% along b and 52% along c, a contrast of 16 points.", "Between 0.5 and 5 eV, a small sphere of it in water absorbs with its most prominent peak at 1.87 eV, where its cross-section for each volume is 77 μm² per μm³ and ε is −3.2 + 1.6i for the polarisation that absorbs most. The sphere's plasmon needs ε₁ near −3.5 and a small ε₂.", "From 2.30 eV to 2.43 eV, ε₁ is negative for one polarisation and positive for another, and that is the widest of several such stretches. But to count as hyperbolic it has to be larger in size than ε₂ in both, and no such range is 0.05 eV wide. Within that stretch it comes nearest at 2.36 eV, where ε is −0.10 + 1.5i along a, 0.30 + 1.1i along b and −0.45 + 1.6i along c.", "The remaining notes are on the crystal's structure and ground state.", "Another structure of this formula, one from OQMD in space group P-3m1, lies 44 meV per atom below the crystal."]}, "run_times": {"this_property": ["r²SCAN single point with independent-particle optics (24 atoms, 140 k-points, 70-point k-mesh for the optics, 269 bands, k·p interpolation between the k-points): 81 s on 16 vCPUs (Intel Xeon)."]}}